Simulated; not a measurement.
{"formula": "KCuTiSe3", "space_group": "P2_1/m", "property": "orbital make-up of the electronic states", "method": {"name": "r²SCAN, with Löwdin's projections of the states", "program": "our DFT code", "known_error": "In our tests on 61 crystals, our DFT code and VASP agreed within 0.05 eV on a centre and 1 point on a share nine times in ten, but another choice of orbitals often changes a share by 10 to 60% of itself, and typically moves a centre by 0.1 eV, or by 0.3 for an early metal's d and 0.7 for a metal's p."}, "notes": ["Our DFT code projects the states on free atoms' orbitals, made orthogonal by Löwdin's method, and our own script averages over energy, so counts and shares are approximate.", "A shell's centre is the mean energy of the middle 80% of its filled states, over all its element's atoms, and its marks are the means around their 10% and 90% points. Its count includes its share of the bonds, so a formally empty shell has one too.", "Energies are from the valence-band top, and states are counted down to −12 eV, or −17 for K 3p, Ti 3d and Se 4p. A shell may have gaps between its marks, so its centre is a mean and needn't be a level. Weight in a distant band can pull a mark far out, and the centre too.", "The shares of the highest filled and the lowest empty state are means over any states that are degenerate with them. Those within 0.3 eV can differ, since a flatter band nearby can outweigh that state.", "The rest of the states lies in shells that aren't named, such as most elements' outer s, or in no orbital, as between the atoms. Most metals' empty p shells aren't projected on, so their neighbours' counts and shares take in part of that weight.", "These states are calculated without spin–orbit coupling, which would split Se 4p.", "The remaining notes are on the crystal's structure and ground state.", "r²SCAN puts Cu's and Ag's filled d levels too high, so such a compound's gap is typically 0.6 to 1.1 eV too narrow, and can close."], "values": {"filled_shells": {"K 3p": {"electrons_per_atom": 6.0, "centre_eV": -14.48, "lower_mark_eV": -14.7, "upper_mark_eV": -14.1}, "Cu 3d": {"electrons_per_atom": 9.7, "centre_eV": -2.66, "lower_mark_eV": -4.1, "upper_mark_eV": -1.2}, "Ti 3d": {"electrons_per_atom": 2.6, "centre_eV": -2.92, "lower_mark_eV": null, "upper_mark_eV": -1.1}, "Se 4p": {"electrons_per_atom": 4.8, "centre_eV": -3.16, "lower_mark_eV": -5.0, "upper_mark_eV": -1.1}}, "shares_within_0.3_eV_of_the_valence_band_top_percent": {"Se 4p": 49, "Cu 3d": 26, "Ti 3d": 23, "the rest": 2}, "shares_within_0.3_eV_of_the_conduction_band_bottom_percent": {"Ti 3d": 83, "Se 4p": 10, "Cu 3d": 1, "the rest": 6}, "shares_of_the_highest_filled_state_percent": {"Se 4p": 49, "Ti 3d": 27, "Cu 3d": 23, "the rest": 1}, "shares_of_the_lowest_empty_state_percent": {"Ti 3d": 85, "Se 4p": 6, "Cu 3d": 1, "the rest": 8}}, "structure": {"cell": {"a": 8.529, "b": 3.775, "c": 9.456, "beta": 112.44}, "sites": [["K", "2e", 0.2319, 0.25, 0.2593], ["Cu", "2e", 0.0807, 0.25, 0.6006], ["Ti", "2e", 0.6903, 0.25, 0.1653], ["Se", "2e", 0.116, 0.25, 0.8629], ["Se", "2e", 0.5322, 0.25, 0.8623], ["Se", "2e", 0.7659, 0.25, 0.4478]], "relaxed_in": "r²SCAN", "starting_structure": "a calculated one from the Alexandria database"}, "ground_state": {"method": "r²SCAN", "program": "our DFT code", "energy_above_hull_meV_per_atom": 6, "magnetic_order": "none"}, "notes_on_the_results": {"notes": ["Part of Ti 3d lies far down, among the s bands, which pull its lower mark down to −6.8 eV, so that isn't given as a value.", "The highest energy at which K 3p holds most of the states is −14.33 eV, with no empty range between that and the next filled states."]}, "run_times": {"this_property": ["Our DFT code, r²SCAN single point with density of states (12 atoms, 128 k-points, 735-point k-mesh for the density of states): 46 s on 16 vCPUs (Intel Xeon)."]}}